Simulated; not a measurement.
{"formula": "MgIn", "space_group": "Pmma", "property": "electric field gradients and quadrupole couplings", "method": {"name": "r²SCAN", "program": "dft", "known_error": "In our tests on 74 crystals, 83 quadrupole couplings of various elements lay typically 10% from the measured ones, and within 25% four times in five, though small ones can be far off."}, "notes": ["The gradients are for atoms at rest. Vzz is the tensor's principal value of largest size. A coupling is the size of eQVzz/h, for the isotope's tabulated quadrupole moment Q (Stone, IAEA, INDC(NDS)-0833, 2021).", "Spin–orbit coupling is left out, which can move the gradients at and beside In. In our tests it moved some heavy elements' by next to nothing, and Bi's in Bi₂Se₃ by over half."], "caution": "Some of these results are doubtful; see the notes after them.", "structure": {"cell": {"a": 5.268, "b": 3.264, "c": 5.312}, "sites": [["Mg", "2e", 0.25, 0, 0.184], ["In", "2f", 0.25, 0.5, 0.6872]], "relaxed_in": "r²SCAN", "starting_structure": "a calculated one from the Materials Project"}, "values": {"sites": {"Mg": {"Vzz_1e21_V_per_m2": 0.26, "asymmetry": 0.41, "isotope": "25Mg", "quadrupole_coupling_size_MHz": 1.27, "highest_NQR_line_MHz": 0.369}, "In": {"Vzz_1e21_V_per_m2": -3.1, "asymmetry": 0.03, "Vzz_axis": "along c", "isotope": "115In", "quadrupole_coupling_size_MHz": 57.8, "highest_NQR_line_MHz": 9.64}}}, "ground_state": {"method": "r²SCAN", "program": "dft", "energy_above_hull_meV_per_atom": 21, "magnetic_order": "none"}, "notes_on_the_results": {"notes": ["By Löwdin's projections, In's p orbital along the axis of Vzz holds 1.01 electrons, and the two across it 0.88 each on average. These counts move charge from anions to cations, so they compare only between sites with like neighbours, and to about 0.03 electron. In our tests an imbalance of under 0.2 electron followed the gradient poorly.", "At Mg, a coarser mesh of k-points may change the gradient by up to a quarter, or by 0.04 × 10²¹ V/m² where it is small.", "The remaining notes are on the crystal's structure and ground state.", "The crystal lies 21 meV per atom above another structure of this formula, a measured one (COD 1538230) in space group P4/mmm."]}, "run_times": {"this_property": ["r²SCAN single point with electric field gradients, 2 runs (4 atoms): 11 s (10,800 k-points) and 13 s (4,114 k-points) on 16 vCPUs.", "r²SCAN single point (4 atoms, 2,268 k-points): 29 s on 4 vCPUs (Intel Xeon).", "Together these used 8.3 vCPU-minutes."]}}